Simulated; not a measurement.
{"formula": "NH4La(SO4)2", "space_group": "P2_1/m", "property": "Seebeck coefficient against doping and temperature", "of": {"carriers": "holes"}, "method": {"name": "Boltzmann equation at a constant relaxation time, on r²SCAN's bands with spin–orbit coupling", "program": "The DFT code and BoltzTraP2 26.3.1", "known_error": "In our only tests with gaps over 1 eV in r²SCAN, on three oxides and TiCoSb, whose gaps reach 2.2 eV, it fell short of all 14 measured coefficients, typically by a third. Our checks add no k-points between the lines that a note describes, so a value can occasionally be off by several times what they show, above all where many bands cross near an edge, as in a supercell."}, "notes": ["Each mass is that of one parabolic band with as many holes and the same conductivity or Seebeck coefficient.", "The values without an axis are for grains of all orientations side by side. In so low a symmetry the axes are the conductivity's principal ones, which are found anew at each doping and temperature.", "While one sign of carrier conducts, the coefficient depends on how the relaxation time changes with energy, and not on its length. The second set of values has scattering in proportion to the density of states, which in doped crystals missed measurements by more, nearly always falling short, and sometimes had the wrong sign.", "Doping only moves the Fermi level in the static crystal's bands, which is crude at 10²¹ per cm³. Phonon drag and polarons are left out, and whether the crystal can be so doped or so heated isn't calculated.", "The remaining notes are on the crystal's structure and ground state.", "The gap in r²SCAN is typically 20 to 30% too narrow, by our tests."], "caution": "Some of these results are doubtful; see the notes after them.", "structure": {"cell": {"a": 7.118, "b": 5.442, "c": 9.283, "beta": 98.46}, "sites": [["N", "2e", 0.1899, 0.25, 0.2043], ["H", "2e", 0.182, 0.25, 0.3134], ["H", "2e", 0.3306, 0.25, 0.1886], ["H", "4f", 0.1221, 0.0982, 0.1571], ["La", "2e", 0.2992, 0.25, 0.726], ["S", "2e", 0.6943, 0.25, 0.0702], ["S", "2e", 0.7768, 0.25, 0.5675], ["O", "2e", 0.566, 0.25, 0.9316], ["O", "2e", 0.5866, 0.25, 0.1972], ["O", "2e", 0.5962, 0.25, 0.6276], ["O", "2e", 0.9364, 0.25, 0.6894], ["O", "4f", 0.1852, 0.5268, 0.9178], ["O", "4f", 0.2127, 0.5267, 0.521]], "relaxed_in": "r²SCAN", "starting_structure": "a calculated one from the Materials Project"}, "values": {"net_doping_per_cm3": [1e+18, 1e+19, 1e+20, 1e+21], "seebeck_coefficient_microvolt_per_K": {"300 K": [774, 576, 379, 194], "600 K": [856, 657, 459, 263], "900 K": [893, 694, 496, 298]}, "seebeck_coefficient_with_scattering_by_density_of_states_microvolt_per_K": {"300 K": [683, 485, 289, 120], "600 K": [825, 627, 430, 244], "900 K": [879, 681, 483, 288]}, "seebeck_coefficient_by_axis_microvolt_per_K": {"best conducting": {"300 K": [756, 558, 362, 180], "600 K": [891, 693, 495, 299], "900 K": [916, 718, 520, 321]}, "second": {"300 K": [793, 594, 399, 221], "600 K": [832, 634, 436, 238], "900 K": [871, 673, 474, 276]}, "third": {"300 K": [781, 582, 384, 181], "600 K": [820, 622, 424, 224], "900 K": [864, 666, 468, 270]}}, "conductivity_over_relaxation_time_1e18_per_ohm_m_s": {"300 K": [0.0024, 0.024, 0.23, 2.0], "600 K": [0.0015, 0.015, 0.15, 1.4], "900 K": [0.0012, 0.012, 0.12, 1.2]}, "conductivity_over_relaxation_time_by_axis_1e18_per_ohm_m_s": {"best conducting": {"300 K": [0.003, 0.03, 0.3, 2.5], "600 K": [0.0019, 0.019, 0.19, 1.9], "900 K": [0.0018, 0.018, 0.18, 1.8]}, "second": {"300 K": [0.0024, 0.024, 0.23, 2.1], "600 K": [0.0016, 0.016, 0.16, 1.5], "900 K": [0.0012, 0.012, 0.12, 1.1]}, "third": {"300 K": [0.0017, 0.017, 0.17, 1.5], "600 K": [0.0009, 0.009, 0.089, 0.82], "900 K": [0.00062, 0.0062, 0.062, 0.58]}}, "fermi_level_below_the_valence_band_top_eV": {"300 K": [-0.17, -0.11, -0.05, 0.01], "600 K": [-0.41, -0.29, -0.17, -0.05], "900 K": [-0.66, -0.48, -0.3, -0.12]}, "conductivity_mass_in_electron_masses": {"300 K": [12, 12, 12, 14], "600 K": [19, 19, 19, 20], "900 K": [24, 24, 24, 24]}, "seebeck_mass_in_electron_masses": {"300 K": [8.8, 8.8, 8.9, 9.1], "600 K": [8.3, 8.3, 8.2, 8.1], "900 K": [7.3, 7.3, 7.3, 7.2]}, "highest_power_factor_over_relaxation_time_1e10_W_per_m_K2_s": {"300 K": 7.6, "600 K": 9.6, "900 K": 10}, "doping_at_that_power_factor_per_cm3": {"300 K": 1e+21, "600 K": 1e+21, "900 K": 1e+21}, "seebeck_coefficient_at_that_power_factor_microvolt_per_K": {"300 K": 194, "600 K": 263, "900 K": 298}, "gap_of_these_bands_eV": 5.26}, "ground_state": {"method": "r²SCAN", "program": "dft", "energy_above_hull_meV_per_atom": 0, "magnetic_order": "none"}, "notes_on_the_results": {"notes": ["The holes are so heavy that they may hop rather than move in bands, which the calculation assumes.", "The bands have a gap of 5.26 eV, against a gap of 5.35 eV without spin–orbit coupling. r²SCAN puts empty f bands too low and filled ones too high, so these results would be unreliable if the narrow f bands of La lay near a band edge, which this calculation doesn't tell.", "Within 0.3 eV of their top, the valence bands have maxima at the zone-boundary point k = (0.5, 0, 0) (one valley), at the zone-boundary point k = (0, 0, 0.5) (one valley, 0.06 eV lower), at the zone-boundary point k = (0.5, 0.5, −0.5) (one valley, 0.06 eV lower), at a point near k = (0.22, 0, 0.33) (2 valleys, 0.10 eV lower) and further off at other points. Here k is in the reciprocal axes of the conventional cell. Valleys with a barrier of under 15 meV between them count as one. Where two bands cross, the interpolation can make the crossing look like a valley.", "The sums count the calculated bands' states within 1.2 eV of the band edges, with BoltzTraP2's limit on the Fermi function's argument (fd._FD_XMAX) set to 60. For the second set, our script finds the mean squared velocity at each energy in bins of 0.005 meV, on up to eight randomly shifted k-meshes.", "BoltzTraP2 interpolated the bands from 210 k-points that symmetry leaves distinct, and misses further points near the edges by about 1 meV. The crystal's lattice planes lie up to 9.2 Å apart, so each k-point near a band edge was put on a line of 12 across the zone, at right angles to those planes. As a check, the sums were repeated with lines of half as many, and with a Fourier series that is smoother from one line to the next, each time with other random shifts. That changes the given tables of Seebeck coefficients and conductivities by 2% or less, with a coefficient's size taken as at least 86 μV/K and at most 500.", "The highest power factor is sought among the dopings of 10¹⁷ to 10²¹ per cm³ that give the coefficient the carriers' own sign, and leave the Fermi level within 0.5 eV of the gap. At 300, 600 and 900 K it is still rising at one of those limits."]}, "run_times": {"this_property": ["r²SCAN+SOC single point with band energies, 2 runs (32 atoms, 36 k-points): 39 s (bands at 39 k-points) and 47 s (bands at 45 k-points) on 16 vCPUs (AMD EPYC).", "r²SCAN+SOC single point with band energies (32 atoms, 36 k-points, bands at 168 k-points): 4.3 min on 16 vCPUs (Intel Xeon).", "BoltzTraP2, band interpolation and Boltzmann transport, 3 runs (32 atoms, 27 bands): from 32 s to 35 s (both of those: 210 irreducible k-points) on 4 vCPUs (Intel Xeon), summing to 1.7 min.", "BoltzTraP2, band interpolation and search for valleys (32 atoms, 27 bands, 48 irreducible k-points): 2 s on 4 vCPUs (AMD EPYC).", "Together these used 99 vCPU-minutes."]}}